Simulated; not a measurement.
{"formula": "Fe3Ni20B6", "space_group": "Fm-3m", "property": "magnetic ground state among collinear orders", "method": {"name": "r²SCAN", "program": "dft", "known_error": "On metals of V to Ni other than oxides and halides in our tests, it told rightly whether a magnet has a net moment or is an antiferromagnet in 82 of 96, made strong magnets' net moments 14% too large on average, and gave moments to 13 of 22 that have no magnetic order. Its competing phases and elements may have used one too. Put on one zero, their energies agreed within 0.13 meV per atom in nine of ten, but about one magnetic run in fifty ended in another state."}, "notes": ["The moments are spins alone, and a site's is that within a sphere whose radius is about 0.4 of its atom's shortest bond.", "A label such as Fe1 counts that element's sites, in the structure's order.", "Moments that are too large can reverse the polarisation's sign, as they do in iron.", "In our tests r²SCAN made most magnetic metals' net moments too large, a few by over half. A weak moment can be several times too large, and even a large one may not be real."], "caution": "Some of these results are doubtful; see the notes after them.", "structure": {"cell": {"a": 10.371}, "sites": [["Fe", "4a", 0, 0, 0], ["Fe", "8c", 0.25, 0.25, 0.25], ["Ni", "32f", 0.382, 0.382, 0.382], ["Ni", "48h", 0, 0.1694, 0.1694], ["B", "24e", 0.2724, 0, 0]], "relaxed_in": "r²SCAN", "starting_structure": "a calculated one from the Materials Project"}, "values": {"magnetic_order": "ferromagnetic", "kind_of_order_is_decided_in_this_method": true, "net_moment_μB_per_formula_unit": 14.51, "magnetisation_T": 0.61, "site_moments_μB": {"Fe1": 3.19, "Fe2": 3.38, "Ni1": 0.3, "Ni2": 0.26}, "spin_polarisation_at_fermi_level_percent": -16, "list_of_orders": [{"order": "parallel spins", "energy_meV_per_magnetic_atom": 0}, {"order": "spins opposed in 1/4 of the Fe1–Fe2 pairs at 4.49 Å and half of the Fe2–Fe2 pairs at 5.19 Å", "energy_meV_per_magnetic_atom": 17.6}, {"order": "spins opposed in 1/4 of the Fe1–Fe2 pairs at 4.49 Å and 1/3 of the Fe2–Fe2 pairs at 5.19 Å", "energy_meV_per_magnetic_atom": 19.7}, {"order": "spins opposed in all of the Fe1–Fe2 pairs at 4.49 Å and none of the Fe2–Fe2 pairs at 5.19 Å", "energy_meV_per_magnetic_atom": 76}]}, "ground_state": {"method": "r²SCAN", "program": "dft", "energy_above_hull_meV_per_atom": 0}, "notes_on_the_results": {"notes": ["By their coarse meshes of k-points, the list's energies can be several meV off.", "The polarisation is averaged over about 0.1 eV, and is negative since it favours the minority spin.", "This is the lowest state found from nine collinear starts. The list's distances and energies, per Fe, are from rougher runs with fewer k-points, on the structure relaxed from parallel spins. With the two compared states relaxed and with the full k-points, the best other state lies 17.2 meV per Fe higher. The list leaves out further states, from +39 up."]}}